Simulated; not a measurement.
{"formula": "Ti2GeC", "space_group": "P6_3/mmc", "property": "sound speeds, the Debye temperature, and rough estimates of the thermal conductivity", "method": {"name": "Christoffel's equation for sound, starting from the crystal as relaxed in SCAN", "program": "VASP 6.6.1", "run_in": "SCAN", "by_quantity": ["Debye temperature, longitudinal speed of sound, transverse speed of sound: SCAN, from the elastic constants"], "in_general": "The elastic constants, from strained cells in the ground state's own method, give the speeds and the Debye temperature. Cahill's model gives the conductivity of a glass, and Slack's formula a rough one for the crystal, with no scattering calculated and the anharmonicity guessed from Poisson's ratio. In our test on 51 measured crystals, with r²SCAN's elastic constants, Slack's was typically off by a factor of 2.6, either way. The ground state's own program gives the stresses. Our own scripts fit the elastic constants to them, and apply the published formulas."}, "structure": {"cell": {"a": 3.073, "c": 12.875}, "sites": [["Ti", "4f", "1/3", "2/3", 0.5896], ["Ge", "2c", "1/3", "2/3", 0.25], ["C", "2a", 0, 0, 0]], "relaxed_in": "SCAN", "starting_structure": "a calculated one from the Materials Project"}, "values": {"longitudinal_sound_speed_of_a_polycrystal_in_km/s": 7.58, "shear_sound_speed_of_a_polycrystal_in_km/s": 4.54, "Debye_mean_of_the_sound_speeds_in_km/s": 5.02, "highest_sound_speed_in_any_direction_in_km/s": 7.73, "lowest_sound_speed_in_any_direction_in_km/s": 4.29, "acoustic_impedance_of_a_polycrystal_in_MRayl": 43.1, "Debye_temperature_from_the_elastic_constants_in_K": 633, "least_lattice_thermal_conductivity_at_300_K_by_Cahill's_model_in_W/(m_K)": 1.3, "lattice_thermal_conductivity_at_300_K_by_Slack's_formula_in_W/(m_K)": null}, "notes_on_the_results": {"notes": ["Sound, from the elastic constants by VASP's SCAN: in a polycrystal 7.58 km/s lengthwise and 4.54 in shear, from a bulk modulus of 170 GPa, a shear modulus of 117 GPa and a density of 5.69 g/cm³. Its acoustic impedance is 43.1 MRayl.", "The three waves' speeds in km/s are 7.41, 4.77 and 4.48 along a; 7.48, 4.77 and 4.77 along c. Over all directions they range from 4.29 to 7.73.", "Debye temperature: 633 K, from a mean speed of 5.02 km/s, which is over the single crystal's directions and weights the slowest waves most.", "Cahill's model gives 1.30 W/(m K) at 300 K for the conductivity that its lattice would have as a glass, which is roughly the least that it could have.", "In SCAN it is a metal, whose electrons carry and scatter heat, so Slack's estimate is left out."]}, "run_times": {"this_calculation": ["The learned potential PET-OMat, finite-difference Hessian to precondition DFT's relaxation, 4 runs (8 atoms): 10 to 11 s each on 4 vCPUs (AMD EPYC), summing to 41 s.", "VASP, SCAN relaxation in a fixed cell for the elastic constants, 2 runs (8 atoms, 2,904 k-points, 3 steps): 18 to 19 min each on 16 vCPUs.", "VASP, SCAN relaxation in a fixed cell for the elastic constants, 2 runs (8 atoms, 2,904 k-points): 44 min (3 steps) and 64 min (4 steps) on 32 vCPUs (AMD EPYC).", "Together these used 68 vCPU-hours."]}}